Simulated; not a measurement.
{"formula": "BiSb7Te12", "space_group": "C2/m", "property": "point defect", "of": {"defect": "interstitial Sb"}, "method": {"name": "HSE06 supercell at one k-point, with the atoms held where r²SCAN+rVV10 left them after a search in PBEsol, and corrected for its size", "program": "VASP 6.6.1, with our DFT code for the band gap and the permittivities, our DFT code for the step to the valence-band top, and pydefect 0.10.1 for the correction", "known_error": "This sort of defect wasn't checked systematically, but donors' levels deeper than 0.1 eV were 0.3 eV from measured ones on average, and anion vacancies' 0.5 eV. Any check of this hybrid's levels against measurement, here or in the notes, used r²SCAN's step from the supercell's highest filled level to the valence-band top. None was repeated with the hybrid's own step, which is used here. That step is calculated in our DFT code, and is taken to be the same in VASP."}, "notes": ["Only its likeliest places were calculated, so a lower one may have been missed. Only the nearest neighbours are listed, so longer bonds may be left out.", "The remaining notes are on the crystal's structure and ground state.", "The ground state's band edges weren't searched for again with spin–orbit coupling, so its gap with that may be too wide. The ground state's two gaps alone don't show whether spin–orbit coupling has inverted the bands.", "Without spin–orbit coupling, the gap in r²SCAN+rVV10 of a compound of Pb, Bi or Po can be far wider than the real one, as it is in PbTe and Bi₂Te₃.", "With spin–orbit coupling a gap in r²SCAN+rVV10 is usually too narrow, unless the bands are inverted, so it needn't be nearer the real one than the gap without."], "caution": "Some of these results are doubtful; see the notes after them.", "structure": {"cell": {"a": 14.898, "b": 17.192, "c": 11.474, "beta": 115.62}, "sites": [["Bi", "4i", 0.1035, 0, 0.8066], ["Sb", "4i", 0.3949, 0, 0.1879], ["Sb", "8j", 0.1004, 0.2498, 0.8055], ["Sb", "8j", 0.146, 0.375, 0.1919], ["Sb", "8j", 0.1477, 0.1257, 0.1908], ["Te", "2a", 0, 0, 0], ["Te", "2b", 0, 0.5, 0], ["Te", "4g", 0, 0.2499, 0], ["Te", "4i", 0.2198, 0, 0.6411], ["Te", "4i", 0.2852, 0, 0.3531], ["Te", "8j", 0.0341, 0.3754, 0.3547], ["Te", "8j", 0.0393, 0.1284, 0.3591], ["Te", "8j", 0.215, 0.2503, 0.6455], ["Te", "8j", 0.2491, 0.3741, -0.0004]], "relaxed_in": "r²SCAN+rVV10", "starting_structure": "an ordered model of a disordered alloy, made by putting other elements into a structure from the Materials Project or the Crystallography Open Database and relaxing it with the learned potential PET-OMat"}, "values": {"host_band_gap_eV": 0.48, "stable_charges": null, "transition_levels": [{"charges": "+3/+1", "above_valence_band_eV": 0.35, "below_conduction_band_eV": 0.14}, {"charges": "+1/0", "above_valence_band_eV": null, "below_conduction_band_eV": null}]}, "ground_state": {"method": "r²SCAN+rVV10", "program": "our DFT code", "energy_above_hull_meV_per_atom": 0, "magnetic_order": "none"}, "notes_on_the_results": {"notes": ["Charges from +3 to +1 were calculated, in a supercell of 80 atoms whose images lie 13.7 Å apart. There, at one mean-value k-point, away from Γ, VASP relaxed 13 defect structures with PBEsol, and then, with r²SCAN+rVV10, the best at each charge that the defect held. A relaxation stops, often at its first step in the second functional, once it is predicted to gain under 4 meV more in the first or 8 meV in the second, and that gain is counted. One that runs out of steps may have up to 50 meV left. The size correction (after Kumagai and Oba) uses a static permittivity of 24 to over 200 by axis, from our DFT code's perturbation theory with r²SCAN. That functional gives this crystal a direct gap of only 0.34 eV, so the permittivity is a rough one, from a coarse k-mesh that avoids the points of high symmetry.", "VASP then ran HSE06 on two of the defect's structures and on the perfect cell, with the atoms held. Those are the states that were stable in r²SCAN or might become so, and the hybrid hasn't tested any other charge. The valence-band top is the perfect cell's highest level, moved by HSE06's own step from its k-point to the true top, and the gap of 0.5 eV is HSE06's by our DFT code. These values leave out spin–orbit coupling, which narrows the ground state's gap by 0.14 eV. The step from the perfect cell's highest filled level to the valence-band top is 0.26 eV, by two HSE06 runs in our DFT code on r²SCAN+rVV10's structures: the perfect supercell at its one k-point, and the crystal's own cell on a k-mesh. Having only one k-point shifts that level, usually downwards through the exact exchange, and counting the step from it cancels that error.", "The study in r²SCAN has these doubts. No charge more negative than +1 was calculated. The defect may rearrange again to take more carriers, so which of those are stable isn't known. The hybrid ran only on its structures, so a level beside a charge of 0 isn't settled here either.", "As the Fermi level rises through the gap, the defect's charge seems to go from +3 to +1, then 0. (+3/+1) lies 0.35 eV above the valence-band top and 0.14 eV below the conduction-band bottom. It takes more than one electron at once (negative U), and there the charge +2 lies 0.13 eV higher by a hydrogen-like estimate. (+1/0) is shallow: no supercell had that charge, and a hydrogen-like model with a calculated band mass of 0.18 free-electron masses binds it by under 0.01 eV. No negative state was found to be stable in the gap.", "Counting from the valence-band top, the study from r²SCAN+rVV10's energies, in the same gap, has (+3/+1) at 0.35 eV; (+1/0) shallow, under 0.01 eV from the conduction-band bottom by a hydrogen-like model. Not all of that study's levels are settled.", "At a charge of +3, it has 6 Te at 3.02 Å and 2 Bi at 3.55 Å. At a charge of +1, it has 5 Te at 2.86 to 3.30 Å and 1 Bi at 2.96 Å.", "No run was made at a charge of 0, so a deeper state there isn't ruled out. No run was made at a negative charge, since the search stops where PBEsol shows no level of the defect's own for more electrons, so such a state isn't ruled out. The search stops at a charge of +3, though the defect has more electrons to lose. So a level may be missing where the Fermi level is low."]}, "run_times": {"this_property": ["Our DFT code, r²SCAN single point (40 atoms, 8 k-points): 31 s on 4 vCPUs (Intel Xeon).", "Our DFT code, r²SCAN single point (40 atoms, 36 k-points): 30 s on 16 vCPUs (AMD EPYC).", "Our DFT code, r²SCAN single point with band energies, 4 runs (40 atoms, 3×3×3 k-mesh): from 37 s (bands at 30 k-points) to 77 s (bands at 59 k-points) on 16 vCPUs (AMD EPYC), summing to 3.2 min.", "Our DFT code, r²SCAN single point with band energies (40 atoms, 18 k-points, bands at 4 k-points): 75 s on 4 vCPUs (Intel Xeon 6975P-C).", "Our DFT code, HSE06 single point with band energies (40 atoms, 4 k-points, bands at 5 k-points): 10 min on 32 vCPUs (AMD EPYC).", "Our DFT code, r²SCAN DFPT permittivity and Born charges with their ground state (40 atoms, 9 k-points): 3.4 min on one H100 GPU.", "Our DFT code, r²SCAN DFPT Γ-point phonons with their ground state (40 atoms, 9 k-points): 11 s on one H100 GPU.", "pydefect, finite-size charge corrections, 17 runs: 2 to 4 s each on 4 vCPUs (AMD EPYC), summing to 52 s.", "Our DFT code, HSE06 single point of the perfect supercell for the step to the valence-band top (80 atoms, 1 k-point): 28 s on 16 vCPUs (Intel Xeon).", "Our DFT code, HSE06 single point with band edges for the step to the valence-band top (40 atoms, 27 k-points): 86 s on 16 vCPUs (Intel Xeon).", "Its runs, timed or not, include those on the perfect crystal, and the semilocal search for the defect's structures."]}}